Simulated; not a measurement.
{"series": "H that leaves one passivated site, to end on a nearby anion (at H137, a dangling bond on Si, backed by three Si) in a stack of SiO₂ on Si(001), by the charge", "what_changes": "the charge", "about": "These values are gathered from the members' own records, and the series may have further members that aren't given here. A pair of members is compared in the methods that have both. The methods disagree on it if two put it in opposite orders, each by more than any stated margin, and it's otherwise too close to tell if one is within that margin. Signs are counted likewise. A percentage is null where the mean size is within the margin. Agreement between methods doesn't show that they're right.", "quantities": [{"quantity": "the reverse barrier, in eV", "methods_and_checks": [{"for": ["no added charge"], "about": "Plane-wave PAW DFT, with waves that fade out about a cutoff of 510 eV and end at 561, the one k-point (¼, ¼, ¼) and 0.01 eV of Gaussian smearing. A learned potential proposed each route, and r²SCAN and HSE06 each relaxed its ends and its elastic band, unless a member's note says otherwise. The other hybrids are single points on HSE06's path, and the other functionals on r²SCAN's. Each member has its own lowest route, so the partner atoms can differ, as well as what the series changes. A route has a start and an end. Each is this route's own local minimum, with the reactants or the products side by side, and their lowest form can lie well under it. Against 10 measured activation energies of H₂'s reaction with dangling bonds and of the H's loss, with zero-point terms, HSE06 was 0.35 eV off on average (16% of their size). That missed our marks, but beat predicting no change between like cases. The others' mean misses were: HISS 0.36 eV (17%), r²SCAN 0.39 eV (18%). At the Si and Ge of a channel, its barriers counted from H₂ in the gas were on average 0.33 eV too low (21%), and its energies to free an H atom 0.48 eV too high (18%). Some of the measured barriers count from H₂ dissolved in the oxide, which could move that first error by 0.1 eV (6%) either way. Those are all in Si, SiGe, SiC or SiO₂, and no other material's, passivant's or step's energy was checked."}, {"for": ["+1"], "about": "Plane-wave PAW DFT, with waves that fade out about a cutoff of 510 eV and end at 561, the one k-point (¼, ¼, ¼) and 0.01 eV of Gaussian smearing. A learned potential proposed each route, and r²SCAN and HSE06 each relaxed its ends and its elastic band, unless a member's note says otherwise. The other hybrids are single points on HSE06's path, and the other functionals on r²SCAN's. Each member has its own lowest route, so the partner atoms can differ, as well as what the series changes. A route has a start and an end. Each is this route's own local minimum, with the reactants or the products side by side, and their lowest form can lie well under it. Against 10 measured activation energies of H₂'s reaction with dangling bonds and of the H's loss, with zero-point terms, HSE06 was 0.35 eV off on average (16% of their size). That missed our marks, but beat predicting no change between like cases. The others' mean misses were: HISS 0.36 eV (17%), r²SCAN 0.39 eV (18%). At the Si and Ge of a channel, its barriers counted from H₂ in the gas were on average 0.33 eV too low (21%), and its energies to free an H atom 0.48 eV too high (18%). Some of the measured barriers count from H₂ dissolved in the oxide, which could move that first error by 0.1 eV (6%) either way. Those are all in Si, SiGe, SiC or SiO₂, and no other material's, passivant's or step's energy was checked. For SiO₂ on Si(001), the HSE06 barrier for holes from Si into amorphous SiO₂, as a mean over its interfaces, is 0.74 eV (17%) under the median of 4 laboratories' measurements. For SiO₂ on Si(001), the HSE06 barrier for electrons from the valence edge of Si into amorphous SiO₂, as a mean over its interfaces, is 0.49 eV (12%) under the median of 2 laboratories' measurements."}], "members": [{"member": "no added charge", "note": "It breaks Si1–H259. It forms O190–H259. In r²SCAN the end lies under 0.03 eV below the top, and so is hardly a minimum.", "HSE06": 0.06, "HISS": 0.11, "r²SCAN": 0.01, "RPBE": 0.0}, {"member": "+1", "note": "It breaks Si1–H259. It forms O234–H259.", "HSE06": 0.41, "HISS": 0.6, "r²SCAN": 0.23}], "agreement": {"margin": 0.05, "all methods": {"on_each_member's_sign": {"agree": 1, "disagree": 0, "too_close_to_tell": 1}, "on_each_pair's_order": {"agree": 1, "disagree": 0}}, "HISS against HSE06": {"on_each_member's_sign": {"agree": 2, "disagree": 0}, "on_each_pair's_order": {"agree": 1, "disagree": 0}, "mean_difference": 0.12, "mean_absolute_difference_as_percent_of_the_mean_size": 51.1, "mean_absolute_difference_in_changes_between_members_as_percent_of_their_mean_size": 40.0}, "r²SCAN against HSE06": {"on_each_member's_sign": {"agree": 1, "disagree": 0, "too_close_to_tell": 1}, "on_each_pair's_order": {"agree": 1, "disagree": 0}, "mean_difference": -0.115, "mean_absolute_difference_as_percent_of_the_mean_size": 48.9, "mean_absolute_difference_in_changes_between_members_as_percent_of_their_mean_size": 37.1}}}, {"quantity": "the top's height over the separated reactants, with the site neutral, any molecule in the gas and any carrier at the band edge of Si, in eV", "methods_and_checks": [{"for": ["no added charge"], "about": "Plane-wave PAW DFT, with waves that fade out about a cutoff of 510 eV and end at 561, the one k-point (¼, ¼, ¼) and 0.01 eV of Gaussian smearing. A learned potential proposed each route, and r²SCAN and HSE06 each relaxed its ends and its elastic band, unless a member's note says otherwise. The other hybrids are single points on HSE06's path, and the other functionals on r²SCAN's. Each member has its own lowest route, so the partner atoms can differ, as well as what the series changes. A route has a start and an end. Each is this route's own local minimum, with the reactants or the products side by side, and their lowest form can lie well under it. Against 10 measured activation energies of H₂'s reaction with dangling bonds and of the H's loss, with zero-point terms, HSE06 was 0.35 eV off on average (16% of their size). That missed our marks, but beat predicting no change between like cases. The others' mean misses were: HISS 0.36 eV (17%), r²SCAN 0.39 eV (18%). At the Si and Ge of a channel, its barriers counted from H₂ in the gas were on average 0.33 eV too low (21%), and its energies to free an H atom 0.48 eV too high (18%). Some of the measured barriers count from H₂ dissolved in the oxide, which could move that first error by 0.1 eV (6%) either way. Those are all in Si, SiGe, SiC or SiO₂, and no other material's, passivant's or step's energy was checked."}, {"for": ["+1"], "about": "Plane-wave PAW DFT, with waves that fade out about a cutoff of 510 eV and end at 561, the one k-point (¼, ¼, ¼) and 0.01 eV of Gaussian smearing. A learned potential proposed each route, and r²SCAN and HSE06 each relaxed its ends and its elastic band, unless a member's note says otherwise. The other hybrids are single points on HSE06's path, and the other functionals on r²SCAN's. Each member has its own lowest route, so the partner atoms can differ, as well as what the series changes. A route has a start and an end. Each is this route's own local minimum, with the reactants or the products side by side, and their lowest form can lie well under it. Against 10 measured activation energies of H₂'s reaction with dangling bonds and of the H's loss, with zero-point terms, HSE06 was 0.35 eV off on average (16% of their size). That missed our marks, but beat predicting no change between like cases. The others' mean misses were: HISS 0.36 eV (17%), r²SCAN 0.39 eV (18%). At the Si and Ge of a channel, its barriers counted from H₂ in the gas were on average 0.33 eV too low (21%), and its energies to free an H atom 0.48 eV too high (18%). Some of the measured barriers count from H₂ dissolved in the oxide, which could move that first error by 0.1 eV (6%) either way. Those are all in Si, SiGe, SiC or SiO₂, and no other material's, passivant's or step's energy was checked. For SiO₂ on Si(001), the HSE06 barrier for holes from Si into amorphous SiO₂, as a mean over its interfaces, is 0.74 eV (17%) under the median of 4 laboratories' measurements. For SiO₂ on Si(001), the HSE06 barrier for electrons from the valence edge of Si into amorphous SiO₂, as a mean over its interfaces, is 0.49 eV (12%) under the median of 2 laboratories' measurements."}], "members": [{"member": "no added charge", "note": "It breaks Si1–H259. It forms O190–H259. In r²SCAN the end lies under 0.03 eV below the top, and so is hardly a minimum.", "HSE06": 2.39, "HISS": 2.63, "r²SCAN": 2.36, "RPBE": 2.16}, {"member": "+1", "note": "It breaks Si1–H259. It forms O234–H259.", "HSE06": 2.36, "HISS": 2.49, "r²SCAN": 2.44}], "agreement": {"margin": 0.05, "all methods": {"on_each_member's_sign": {"agree": 2, "disagree": 0}, "on_each_pair's_order": {"agree": 0, "disagree": 1}}, "HISS against HSE06": {"on_each_member's_sign": {"agree": 2, "disagree": 0}, "on_each_pair's_order": {"agree": 0, "disagree": 0, "too_close_to_tell": 1}, "mean_difference": 0.185, "mean_absolute_difference_as_percent_of_the_mean_size": 7.8, "mean_absolute_difference_in_changes_between_members_as_percent_of_their_mean_size": null}, "r²SCAN against HSE06": {"on_each_member's_sign": {"agree": 2, "disagree": 0}, "on_each_pair's_order": {"agree": 0, "disagree": 0, "too_close_to_tell": 1}, "mean_difference": 0.025, "mean_absolute_difference_as_percent_of_the_mean_size": 2.3, "mean_absolute_difference_in_changes_between_members_as_percent_of_their_mean_size": null}}}]}